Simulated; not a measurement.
{"film": "amorphous In–Ga–Zn oxide (In:Ga:Zn = 5:1:3)", "defect": "one F in place of an O", "series": "F atoms in place of O in amorphous In–Ga–Zn oxide (In:Ga:Zn = 5:1:3), from site to site", "method": "Plane-wave PAW DFT in our DFT code, at the one k-point (¼, ¼, ¼) and at the film's own fixed lattice. r²SCAN found the structures, with the middle of a smooth cutoff at 330 eV in the searches and then at 540 eV. HSE06, DD-PBE0 and HISS are single points at those structures, at 510 eV. DD-PBE0 has 1/ε∞ = 0.255 of exact exchange, by the film's calculated ε∞, and HISS is a double range-separated hybrid. An even number of electrons was relaxed without spin, and then tested for a lower magnetic state in r²SCAN, but not in the hybrids. \"HSE06, relaxed\" is no single point, but has each structure converged again in HSE06. At each charge DFT relaxed starting structures about the site. Where a first round of those gave a form of the wanted sort, with an even number of electrons, a learned potential proposed more. The lowest form of that sort was taken, which needn't be the lowest in the cell. Where hops were searched, it then settled, step by step, into any lower minimum that it reaches with its charge kept, either over less than 0.2 eV or, if that minimum is no hop away, by a way no higher than its lowest hop. The film wasn't annealed about it. At +1 it's the ion F⁻ at the chosen O's site, or within 2.5 Å of it. At −1, r²SCAN searched for a form that traps two further electrons on metals, of which one lies within 4.2 Å of that site or of the ion. Where there is none, or the level (+1/−1) lies over the conduction edge, it's a shallow donor as far as this search shows, and any such trap is at most metastable. Its starts had the ion at or beside its site, so that form and level are for an ion that has had no time to diffuse away. Parting into a neutral vacancy and a distant ion is often lower, and is estimated apart, where both were calculated. That adds the vacancy's formation energy to that of the added ion that is its cell's lowest in r²SCAN, with no interaction or barrier. Charge 0 wasn't searched, since all three traps of one electron that we tested gave it to the band in a larger cell. A formation energy has the Fermi level at the same method's conduction edge, counts F from ½F₂ and O from ½O₂ at rest, and has Kumagai and Oba's correction for a charge's images. A level (q/q′) is the Fermi level at which those charges' lowest forms tie. Unless they say otherwise, levels are counted from the same method's conduction edge in the perfect cell, with its atoms at rest, so a positive one is in the band. The valence edge is that cell's highest filled level, and a level under it means that the holes would rather be in the band. Two charges' forms may lie at different places, and what is calculated from both then includes the energy of that move. The edges are from a 2×2×2 mesh through Γ. Electrons that spread over more than a quarter of the atoms are the band's, and give no value. Atoms' charges and spins, lengths and harmonic wavenumbers are r²SCAN's, the last with all but the defect's own atoms held. A free energy adds the ideal gases, those atoms' modes and an O₂'s spin states, less the chosen O's three modes for each O of the film that those atoms include or replace, and no other change in the film's vibrations or edges. To see whether the glass itself had relaxed, each of r²SCAN's forms was undone and relaxed, which can miss a gain. A form one hop away wasn't, and may include one. It's the end of a hop that was recorded, and others may end lower. In, Ga and Zn count as bonded to O, F or N within 2.65, 2.35 and 2.5 Å, and to Cl within 0.35 more. Two anions are bonded within 2.1 Å, or 2.3 with Cl. A metal's count of O leaves out an added O₂. Its bond to O is broken or made if it passes that length by 0.15 Å on both sides. Coordinates are in Å from the middle of the defect's anions, or from the O that has most of a lone hole, as are a form's distances to the chosen site and to other forms. The film's change leaves out any atom that is added or taken out, with its bonds.", "film's_making": "The film is modelled by 6 cubic, periodic and stoichiometric cells of 168 atoms, with no surface and no hydrogen of their own. A learned potential cooled each from a melt, at 10 K/ps from 1,900 to 700 K, at no pressure. 2 more of this film's cells were dropped for beginning to crystallise. r²SCAN relaxed the cells to zero pressure, though a cube keeps a shear stress of about 1 GPa, and aged them: it put a vacancy (neutral, and +2) or a proton at each O, or a hydride beside each metal atom, relaxed, undid that and relaxed again, and kept any form that was over 0.04 eV lower with no O–O or metal–metal bond. A wider search can still find lower ones. A sputtered or ALD film isn't made so, and its structure may differ.", "known_errors": "At 30 sites of ten such defects in three compositions, r²SCAN's search was repeated with up to twice the starts and other random shakes. Of their 55 forms, 51 kept their energy within 0.05 eV. The other four differed by 0.3 to 0.5 eV (20 to 35% of r²SCAN's mean gap), two each way, so a search can miss a lower form. The two that fell were among the five traps beside F or Cl, so the level (+1/−1) may well be too high, there by 0.15 eV. In cells four times as large, relaxed again in r²SCAN at the lower cutoff and with no new search, 55 formation energies moved by 0.13 eV, and 39 levels by 0.12 (root mean squares; both about 9% of that gap). Those of charged added O, of two holes and of two trapped electrons moved by up to 0.5. At the same structures, 16 r²SCAN levels differed in VASP by 0.04 eV, and 47 formation energies by 0.08 (root mean squares; 3 and 6% of that gap). From each method's conduction edge, 27 two-electron levels of added O, and of N, F or Cl in an O's place, lay on average 0.60 eV higher in r²SCAN than in the RPA with G₀W₀'s edge, and 0.42 higher in HSE06 (20 and 14% of G₀W₀'s gap). DD-PBE0's and HISS's differed from the RPA's by 2 and 4% of it (root mean squares).", "lab_check": "No energy or level of this defect in an amorphous film was compared with a measurement, so those and their trends with composition are unchecked. In crystals, the enthalpies of making ZnF₂ and GaF₃ from their metals' oxides and F₂, with O₂ given off, were compared with measured ones, at 298 K and with r²SCAN's harmonic modes. HSE06's were 2.5% off (0.05 eV for each F; a root mean square), within our bar of 0.2 eV, r²SCAN's and DD-PBE0's 3%, and HISS's 6%. In crystalline In₂O₃ and ZnO, r²SCAN's search found no form that traps further electrons. That agrees with measured films of In₂O₃ and (Mg,Zn)O, in which F is a shallow donor, though most of their F gives no carrier. HSE06's gap of amorphous InGaZnO₄ is 21% under measured ones, and DD-PBE0's and HISS's are 8 to 9% over.", "cell": {"atoms": "In40 Ga8 Zn24 O96", "side_Å": 12.89, "film's_density_g/cm³": 6.31}, "site": "cell 1, site 108 (In2GaZn), an O that was chosen at random, apart from its cell's others", "that_O_in_the_perfect_film": {"its_metals_(and_how_many_O_each_has)": "Ga at 1.92 Å (4 O), Zn at 2.14 Å (5 O), In at 2.26 Å (6 O), In at 2.28 Å (6 O)", "Bader_charge_e": -1.3, "electron's_potential_energy_over_the_mean_at_O_eV": -0.49, "atoms_within_3.5_Å_of_it_xyz": "O 0.00 0.00 0.00; Ga -1.17 -1.32 -0.75; Zn -0.30 2.11 0.23; In 0.37 -1.42 1.71; In 1.86 0.26 -1.29; O -0.34 -2.79 0.08; O 1.64 2.28 -0.55; O -2.82 -1.16 0.15; O -1.30 -1.29 -2.55; O -1.02 2.50 -1.66; O 2.26 -2.06 0.88; O 1.74 -1.78 -2.00; O -1.46 -0.97 2.84; O 0.84 1.12 -3.04; O 1.67 -0.27 2.91; In -1.36 0.83 -3.07"}, "cell's_gap_eV": {"r²SCAN": 1.08, "HSE06": 2.11, "DD-PBE0": 2.85, "HISS": 3.04, "HSE06, relaxed": 2.16}, "calculated_static_permittivity_in_the_correction": 14.3, "charges": [{"charge": "+1", "starting_structures": "26", "it_is": "a fluoride ion", "its_anions": [{"atom": "F", "its_metals_(and_how_many_O_each_has)": "Zn at 2.14 Å (4 O), In at 2.23 Å (5 O), In at 2.33 Å (5 O)", "Bader_charge_e": -0.8}], "from_the_chosen_site_Å": 0.31, "film's_change": {"furthest_move": "O by 1.07 Å", "move_over_0.5_Å": "3 O, 1 Ga and 2 Zn", "bonds_broken": "1 In–O and 2 Zn–O", "bonds_made": "1 Ga–O and 2 Zn–O"}, "atoms_within_3.5_Å_xyz": "F 0.00 0.00 0.00; Zn -0.39 2.10 0.07; In 0.15 -1.60 1.54; In 1.80 0.15 -1.47; O 1.49 2.15 -0.73; O -0.41 -2.96 -0.05; O -1.20 2.23 -1.73; O 2.06 -2.17 0.72; O 1.45 -0.43 2.76; Ga -1.90 -2.33 -0.95; O 1.61 -1.86 -2.18; O -3.07 -1.24 0.02; O -1.66 -1.11 2.65; O 0.67 0.92 -3.16; Zn 2.95 -0.62 1.59; In -1.51 0.49 -3.08; O -1.64 -1.66 -2.61", "its_own_atoms'_wavenumbers_cm⁻¹": [334, 207, 182], "formation_energy_eV": {"r²SCAN": -1.12, "HSE06": -1.05, "DD-PBE0": -0.74, "HISS": -0.81, "HSE06, relaxed": -1.0}, "of_which_the_images'_correction_in_r²SCAN_eV": 0.06, "to_add_for_a_free_energy_eV": {"against": "1 bar of F₂ and 0.2 bar of O₂"}}, {"charge": "−1", "starting_structures": "51, of which 35 shared their charge with a band, or had no bond to hold it", "it_is": "a fluoride ion, with two electrons trapped near it", "its_anions": [{"atom": "F", "its_metals_(and_how_many_O_each_has)": "Zn at 1.96 Å (4 O), In at 2.15 Å (5 O)", "Bader_charge_e": -0.81}], "trapped_electrons": {"of_the_highest_filled_level": "In with 4 O has 19% (and gains 0.68 e), Ga with 3 O has 15% (and gains 0.50 e)", "closest_of_those_metals": "In–Ga at 2.57 Å, against 3.47 in the perfect film"}, "from_the_chosen_site_Å": 0.92, "film's_change": {"furthest_move": "Ga by 1.67 Å", "move_over_0.5_Å": "1 Ga, 4 Zn and 2 O", "bonds_broken": "1 In–O, 1 Ga–O and 3 Zn–O", "bonds_made": "2 Ga–O and 3 Zn–O"}, "atoms_within_3.5_Å_xyz": "F 0.00 0.00 0.00; Zn 0.05 1.91 -0.45; In 0.64 -1.84 0.91; O -1.14 -1.43 2.18; In 2.29 0.08 -1.98; O 2.00 -0.76 2.19; Ga 0.69 -1.89 -2.33; O 0.14 -2.97 -0.86; O 2.01 2.03 -1.25; O -2.00 2.40 0.10; O -0.63 2.14 -2.38; Ga -2.76 -1.36 1.33; O -2.80 -1.98 -0.37; O 0.53 3.32 0.78", "its_own_atoms'_wavenumbers_cm⁻¹": [425, 156, 150], "trapped_electrons'_Kohn–Sham_level_from_the_conduction_edge_eV": {"r²SCAN": -0.43, "HSE06": -1.07, "DD-PBE0": -1.77, "HISS": -1.68, "HSE06, relaxed": -1.1}, "formation_energy_eV": {"r²SCAN": 1.01, "HSE06": 0.79, "DD-PBE0": 0.46, "HISS": 0.44, "HSE06, relaxed": 0.75}, "of_which_the_images'_correction_in_r²SCAN_eV": 0.08, "to_add_for_a_free_energy_eV": {"against": "1 bar of F₂ and 0.2 bar of O₂"}}], "between_the_charges'_forms_in_r²SCAN_Å": {"+1 and −1": 0.9}, "levels_from_the_conduction_edge_eV": {"(+1/−1)": {"r²SCAN": 1.07, "HSE06": 0.92, "DD-PBE0": 0.6, "HISS": 0.62, "HSE06, relaxed": 0.87}}, "stablest_of_these_charges_at_the_conduction_edge,_before_any_hop": {"r²SCAN": "+1", "HSE06": "+1", "DD-PBE0": "+1", "HISS": "+1", "HSE06, relaxed": "+1"}, "those_methods_agree_on_it": true, "formation_energy_of_this_site's_bare_vacancy,_before_any_settling_elsewhere,_by_charge_eV": {"+2": {"r²SCAN": 3.64, "HSE06": 3.69, "DD-PBE0": 4.36, "HISS": 4.69}, "0": {"r²SCAN": 4.38, "HSE06": 4.24, "DD-PBE0": 4.27, "HISS": 4.74, "HSE06, relaxed": 4.25}}, "energy_of_filling_it_from_½F₂,_with_electrons_at_the_conduction_edge_eV": {"from charge 0 to +1": {"r²SCAN": -5.5, "HSE06": -5.29, "DD-PBE0": -5.0, "HISS": -5.56, "HSE06, relaxed": -5.24}, "from charge +2 to +1": {"r²SCAN": -4.76, "HSE06": -4.74, "DD-PBE0": -5.09, "HISS": -5.5}}, "if_it_parts_into_that_vacancy_and_a_distant_ion": {"added_ions_compared_in_this_cell": 2, "formation_energy_of_the_lowest_at_−1_eV": {"r²SCAN": -3.57, "HSE06": -3.43, "DD-PBE0": -3.77, "HISS": -4.06, "HSE06, relaxed": -3.45}, "its_sum_with_the_neutral_vacancy's_eV": {"r²SCAN": 0.81, "HSE06": 0.81, "DD-PBE0": 0.49, "HISS": 0.69, "HSE06, relaxed": 0.8}, "that_sum_over_the_searched_form_at_−1_eV": {"r²SCAN": -0.2, "HSE06": 0.03, "DD-PBE0": 0.04, "HISS": 0.25, "HSE06, relaxed": 0.04}, "level_(+1/−1)_with_that_sum,_from_the_conduction_edge_eV": {"r²SCAN": 0.96, "HSE06": 0.93, "DD-PBE0": 0.61, "HISS": 0.75, "HSE06, relaxed": 0.9}}, "notes": ["At charge +1, this is the form into which it settled while its hops were searched, 0.20 eV under the first search's lowest in r²SCAN. ", "At charge −1, in r²SCAN, the highest filled level lies within 0.55 eV of the conduction edge, so in a larger cell the band may take its electrons.", "In r²SCAN, HSE06, DD-PBE0, HISS and relaxed HSE06 it's a shallow donor here, unless the ion can leave its site behind, and this form at −1 is at most metastable."], "note_on_the_runs": "A run of rough relaxations has up to four, with the time of all and the steps of the longest.", "run_times": ["rough r²SCAN relaxations of a search, in our DFT code, 39 runs (168 atoms): 73 to 2,311 s each on 4 vCPUs (AMD EPYC, Intel Xeon).", "relaxations with a learned potential, and not DFT (168 atoms): 6 s on one shared H100.", "r²SCAN relaxation and single point, in our DFT code, 5 runs (168 atoms): 186 to 475 s each on 8 vCPUs (AMD EPYC, Intel Xeon).", "single points in HSE06, DD-PBE0, HISS, with the search for lower states, in our DFT code, 3 runs (168 atoms): 41 to 48 s each on one H100.", "HSE06 relaxation and single point, in our DFT code, 3 runs (168 atoms): 23 to 29 s each on one H100.", "r²SCAN force constants by finite differences, in our DFT code, 4 runs (168 atoms): 207 to 401 s each on 8 vCPUs (AMD EPYC, Intel Xeon).", "the molecule F₂ in each method, with its modes, in our DFT code (2 atoms): 210 s on 8 vCPUs (AMD EPYC 9755).", "the molecule O₂ in each method, in our DFT code (2 atoms): 43 s on one H200.", "rough r²SCAN relaxations of a search, in our DFT code (168 atoms): 58 s on 8 vCPUs (AMD EPYC).", "r²SCAN relaxation and single point, in our DFT code (168 atoms): 18 s on one H200.", "single points in HSE06, DD-PBE0, HISS, with the search for lower states, in our DFT code (168 atoms): 40 s on one H200.", "HSE06 relaxation and single point, in our DFT code (168 atoms): 23 s on one H200.", "single points in r²SCAN, HSE06, DD-PBE0, HISS, with the search for lower states, in our DFT code (168 atoms): 125 s on one H100.", "single points in HSE06, with the search for lower states, in our DFT code (168 atoms): 44 s on one H200."]}